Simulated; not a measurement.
{"material": "GaN with Zn on 12.5% of the cation sites and W on 4.17% of the cation sites, stress-free", "series": ["GaN with 3n Zn on cation sites and n W on cation sites, in a cell of 48 formula units, stress-free: the number n changes"], "method": "Plane-wave PAW DFT in our DFT code, with static nuclei, in a neutral periodic cell of 48 formula units, Ga40Zn6W2N48. Structures were searched with the learned potential PET-MAD, which also proposed the steps, and relaxed on r²SCAN+rVV10's forces at the k-point (¼, ¼, ¼). Values in r²SCAN, PBEsol and LDA are each relaxed again in that functional, on its own lattice, and HSE06's are single points on the r²SCAN+rVV10 structures. Energies, gaps and charges are taken on four k-points that include Γ, after a search for lower electronic states, which also tries spin in the main method, and in the others if the gap is narrow. A gap is between the last filled and the first empty level there, a defect's included. The smooth cutoff is centred at 570 eV, or 510 eV in HSE06. The cell's size and c/a are free, and it keeps its hexagonal or cubic shape. The cations are in one fixed quasi-random arrangement. Coordinations are Hoppe's effective ones, with their weighted bond lengths. The layered structure is the wurtzite's own cell, relaxed with each column's mean buckling held at zero, so it needn't be a minimum. Rock salt and zinc blende have a quasi-random arrangement of their own. Two cells' levels are lined up by the mean electrostatic potential at their N atoms. There is no vibrational, surface or interface energy.", "known_errors": ["The checks against measurements give mean differences, for r²SCAN+rVV10 unless another method is named. Our marks were set beforehand. A value's is in brackets, and changes between compositions or stresses have to be within 50% of their size, with 80% going the right way.", "The lattice constant a, against AlScN and GaScN films: 0.8% off on 13 values (mark 1%); the changes are 31% off; 9 of 9 go the right way. This met our marks.", "The ratio c/a, against AlScN, AlBN, GaScN and ZnMgO films: 0.9% off on 20 values (mark 1.5%); the changes are 33% off; 12 of 12 go the right way. This met our marks.", "The HSE06 gap, against AlScN, AlBN, AlYN and ZnMgO films: 12% off on 13 values (mark 10%); the changes are 39% off; 7 of 8 go the right way. This missed our marks.", "The dopant's share past which rock salt is lower than wurtzite, against where it first appears in films: 33% off on 4 values (mark 25%). This missed our marks. It's 49% against 35 to 40% in AlScN, 37% against 58% in ZnMgO, and 19% against 30% in AlCrN.", "Other dopants weren't checked, nor the effects of vacancies or strain.", "VASP's r²SCAN+rVV10 differs by 1% on 7 energies (of 339 meV per formula unit on average).", "In undoped crystals, on 33 energies (of 350 meV per formula unit on average), the differences from the RPA are 3% for r²SCAN+rVV10, 5% for r²SCAN, 9% for PBEsol, 6% for LDA and 4% for HSE06.", "A doped cell's stress-free phases are searched twice, the second time harder. So a lower form may remain.", "Another quasi-random arrangement of the dopants changed 36 energies between phases by 5% on average, and 27 meV per formula unit at most."], "energy_over_the_wurtzite_phase_meV_per_formula_unit": {"layered hexagonal (held flat)": {"r²SCAN+rVV10": 368.4, "r²SCAN": 375.1, "PBEsol": 348.4, "LDA": 361.5, "HSE06": 370.2, "methods_agree_on_the_sign": "yes"}, "rock salt": {"r²SCAN+rVV10": 733.6, "r²SCAN": 788.8, "PBEsol": 708.1, "LDA": 723.1, "HSE06": 793.7, "methods_agree_on_the_sign": "yes"}, "zinc blende": {"r²SCAN+rVV10": 4.4, "r²SCAN": 4.8, "PBEsol": 1.8, "LDA": 0.6, "HSE06": 9.9, "methods_agree_on_the_sign": "too close to tell"}}, "lowest_of_these": {"r²SCAN+rVV10": "wurtzite", "r²SCAN": "wurtzite", "PBEsol": "wurtzite or zinc blende (within 2 meV)", "LDA": "wurtzite or zinc blende (within 2 meV)", "HSE06": "wurtzite"}, "changes": {"from": "GaN, stress-free", "the layered hexagonal (held flat) phase's energy over the wurtzite phase's, in meV per formula unit": {"r²SCAN+rVV10": -121.8, "r²SCAN": -120.3, "PBEsol": -119.7, "LDA": -125.5, "HSE06": -119.5, "methods_agree_on_the_sign": "yes"}, "the rock salt phase's energy over the wurtzite phase's, in meV per formula unit": {"r²SCAN+rVV10": -157.7, "r²SCAN": -158.3, "PBEsol": -152.4, "LDA": -157.5, "HSE06": -161.4, "methods_agree_on_the_sign": "yes"}, "the zinc blende phase's energy over the wurtzite phase's, in meV per formula unit": {"r²SCAN+rVV10": -9.3, "r²SCAN": -9.2, "PBEsol": -9.8, "LDA": -10.2, "HSE06": -9.0, "methods_agree_on_the_sign": "yes"}, "the wurtzite phase's gap, in eV": {"r²SCAN+rVV10": -1.18, "r²SCAN": -1.13, "PBEsol": -0.94, "LDA": -1.26, "HSE06": -1.24, "methods_agree_on_the_sign": "yes"}, "the wurtzite phase's last filled and first empty levels, in eV": {"HSE06": [0.8, -0.44]}}, "phases": {"wurtzite": {"search": "PET-MAD relaxed 51 starts, of which 51 kept this phase, and r²SCAN+rVV10 refined 2.", "r²SCAN+rVV10": {"a_A": 3.201, "c_A": 5.195, "c_over_a": 1.623, "mean_u": 0.378, "least_and_most_buckling_of_a_column_A": [0.55, 0.69], "volume_per_cation_site_A3": 23.05, "by_element": {"Ga": {"coordination": 3.9, "bond_A": 1.941, "bader_charge_e": 1.66}, "Zn": {"coordination": 3.9, "bond_A": 2.018, "bader_charge_e": 1.12}, "W": {"coordination": 4.0, "bond_A": 1.874, "bader_charge_e": 2.48}, "N": {"coordination": 3.9, "bond_A": 1.948, "bader_charge_e": -1.63}}}, "r²SCAN": {"a_A": 3.209, "c_A": 5.207}, "PBEsol": {"a_A": 3.206, "c_A": 5.204}, "LDA": {"a_A": 3.175, "c_A": 5.157}, "gap_eV": {"r²SCAN+rVV10": 1.19, "r²SCAN": 1.23, "PBEsol": 0.95, "LDA": 0.87, "HSE06": 2.02}}, "layered hexagonal (held flat)": {"r²SCAN+rVV10": {"a_A": 3.316, "c_A": 4.729, "c_over_a": 1.426, "mean_u": 0.5, "least_and_most_buckling_of_a_column_A": [0.0, 0.0], "volume_per_cation_site_A3": 22.52, "by_element": {"Ga": {"coordination": 3.6, "bond_A": 1.942, "bader_charge_e": 1.7}, "Zn": {"coordination": 3.5, "bond_A": 2.003, "bader_charge_e": 1.14}, "W": {"coordination": 3.8, "bond_A": 1.896, "bader_charge_e": 2.51}, "N": {"coordination": 3.5, "bond_A": 1.945, "bader_charge_e": -1.66}}}, "r²SCAN": {"a_A": 3.318, "c_A": 4.766}, "PBEsol": {"a_A": 3.319, "c_A": 4.75}, "LDA": {"a_A": 3.29, "c_A": 4.7}, "gap_eV": {"r²SCAN+rVV10": 1.3, "r²SCAN": 1.36, "PBEsol": 1.08, "LDA": 1.02, "HSE06": 2.17}, "last_filled_and_first_empty_levels'_shifts_from_the_wurtzite_phase_eV": {"HSE06": [0.03, 0.17]}}, "rock salt": {"search": "PET-MAD relaxed 51 starts, of which 51 kept this phase, and r²SCAN+rVV10 refined 2.", "r²SCAN+rVV10": {"a_A": 4.24, "volume_per_cation_site_A3": 19.06, "by_element": {"Ga": {"coordination": 5.8, "bond_A": 2.104, "bader_charge_e": 1.75}, "Zn": {"coordination": 5.8, "bond_A": 2.184, "bader_charge_e": 1.22}, "W": {"coordination": 5.0, "bond_A": 1.987, "bader_charge_e": 2.61}, "N": {"coordination": 5.8, "bond_A": 2.107, "bader_charge_e": -1.72}}}, "r²SCAN": {"a_A": 4.251}, "PBEsol": {"a_A": 4.249}, "LDA": {"a_A": 4.21}, "gap_eV": {"r²SCAN+rVV10": 1.4, "r²SCAN": 1.4, "PBEsol": 0.86, "LDA": 0.85, "HSE06": 2.21}, "last_filled_and_first_empty_levels'_shifts_from_the_wurtzite_phase_eV": {"HSE06": [-0.44, -0.25]}}, "zinc blende": {"search": "PET-MAD relaxed 51 starts, of which 51 kept this phase, and r²SCAN+rVV10 refined 2.", "r²SCAN+rVV10": {"a_A": 4.518, "volume_per_cation_site_A3": 23.05, "by_element": {"Ga": {"coordination": 3.9, "bond_A": 1.943, "bader_charge_e": 1.65}, "Zn": {"coordination": 3.7, "bond_A": 2.003, "bader_charge_e": 1.1}, "W": {"coordination": 4.0, "bond_A": 1.872, "bader_charge_e": 2.47}, "N": {"coordination": 3.9, "bond_A": 1.948, "bader_charge_e": -1.62}}}, "r²SCAN": {"a_A": 4.528}, "PBEsol": {"a_A": 4.524}, "LDA": {"a_A": 4.482}, "gap_eV": {"r²SCAN+rVV10": 1.04, "r²SCAN": 1.08, "PBEsol": 0.82, "LDA": 0.74, "HSE06": 1.85}, "last_filled_and_first_empty_levels'_shifts_from_the_wurtzite_phase_eV": {"HSE06": [0.02, -0.15]}}}, "r²SCAN+rVV10_structure_of_the_wurtzite_phase": {"cell_A": [[9.604, 0.0, 0.0], [0.0, 11.09, 0.0], [0.0, 0.0, 10.389]], "fractional_positions": {"Ga": "0.0073 0.0027 0.0045; 0.1652 0.2519 0.0035; 0.9996 0.1666 0.2526; 0.1646 0.4171 0.2521; 0.0023 0.9995 0.4982; 0.1665 0.2519 0.4977; 0.0003 0.1657 0.7495; 0.1608 0.4142 0.7515; 0.0015 0.5020 0.0034; 0.1674 0.7488 0.0046; 0.0034 0.6661 0.2501; 0.1658 0.9130 0.2529; 0.0007 0.5008 0.4974; 0.1681 0.7508 0.4991; 0.0031 0.6686 0.7496; 0.1666 0.9145 0.7483; 0.3257 0.0016 0.0040; 0.4925 0.2489 0.0068; 0.3298 0.1666 0.2533; 0.5000 0.4196 0.2501; 0.4981 0.2499 0.4879; 0.3251 0.1621 0.7510; 0.3242 0.5043 0.0071; 0.4979 0.7387 0.0077; 0.4882 0.9089 0.2548; 0.4998 0.7493 0.4991; 0.4976 0.9167 0.7398; 0.8418 0.2551 0.0061; 0.6692 0.1757 0.2524; 0.6662 0.9979 0.4947; 0.8354 0.2521 0.4981; 0.6724 0.1648 0.7431; 0.8397 0.4166 0.7499; 0.6735 0.5021 0.0066; 0.8355 0.7412 0.0060; 0.8434 0.9099 0.2529; 0.6686 0.5014 0.4878; 0.8338 0.7471 0.4973; 0.6667 0.6753 0.7500; 0.8360 0.9153 0.7397", "Zn": "0.3318 0.9989 0.4988; 0.3335 0.6662 0.2541; 0.3317 0.5034 0.4861; 0.3322 0.6752 0.7494; 0.8340 0.4204 0.2526; 0.6646 0.6660 0.2525", "W": "0.5005 0.4149 0.7479; 0.6676 0.9998 0.9973", "N": "0.0000 0.0012 0.1887; 0.1646 0.2483 0.1888; 0.9990 0.1660 0.4404; 0.1600 0.4143 0.4384; 0.9996 0.0013 0.6893; 0.1654 0.2496 0.6888; 0.9998 0.1664 0.9379; 0.1655 0.4159 0.9375; 0.0054 0.5026 0.1861; 0.1621 0.7533 0.1871; 0.9998 0.6662 0.4386; 0.1601 0.9154 0.4370; 0.0012 0.5015 0.6891; 0.1604 0.7532 0.6868; 0.0002 0.6671 0.9368; 0.1658 0.9164 0.9381; 0.3315 0.0017 0.1888; 0.4997 0.2470 0.1891; 0.3321 0.1721 0.4383; 0.5065 0.4139 0.4386; 0.3328 0.0003 0.6968; 0.5004 0.2505 0.6916; 0.3322 0.1674 0.9393; 0.4997 0.4130 0.9305; 0.3325 0.4907 0.1880; 0.5007 0.7558 0.1850; 0.3337 0.6734 0.4462; 0.5062 0.9158 0.4364; 0.3407 0.4878 0.6996; 0.5061 0.7546 0.6889; 0.3325 0.6653 0.9422; 0.5062 0.9218 0.9410; 0.6685 0.0012 0.1750; 0.8347 0.2440 0.1876; 0.6680 0.1655 0.4388; 0.8339 0.4166 0.4488; 0.6677 0.0012 0.6882; 0.8336 0.2507 0.6902; 0.6654 0.1632 0.9391; 0.8339 0.4162 0.9367; 0.6607 0.4956 0.1845; 0.8389 0.7517 0.1873; 0.6675 0.6665 0.4476; 0.8336 0.9167 0.4385; 0.6616 0.4995 0.6946; 0.8351 0.7501 0.6891; 0.6678 0.6661 0.9369; 0.8289 0.9193 0.9386"}}, "run_times": ["one phase's search with PET-MAD, and its r²SCAN+rVV10 relaxations in our DFT code, 6 runs (96 atoms): 113 to 354 s each on 8 vCPUs (AMD EPYC, AMD EPYC 9755, Intel Xeon, Intel Xeon 6975P-C).", "one route's r²SCAN+rVV10 relaxations and elastic bands in our DFT code, with starts and steps from PET-MAD (96 atoms): 774 s on 8 vCPUs (AMD EPYC 9755).", "r²SCAN+rVV10 single points in our DFT code, with a search for lower electronic states and Bader charges (96 atoms): 939 s on 8 vCPUs (AMD EPYC 9755).", "the phases, bands and saddle relaxed again in r²SCAN, in our DFT code, with steps from PET-MAD (96 atoms): 796 s on 8 vCPUs (AMD EPYC 9755).", "r²SCAN single points in our DFT code, with a search for lower electronic states (96 atoms): 434 s on 8 vCPUs (AMD EPYC 9755).", "the phases, bands and saddle relaxed again in PBEsol, in our DFT code, with steps from PET-MAD (96 atoms): 465 s on 8 vCPUs (AMD EPYC 9755).", "PBEsol single points in our DFT code, with a search for lower electronic states (96 atoms): 137 s on 8 vCPUs (AMD EPYC 9755).", "the phases, bands and saddle relaxed again in LDA, in our DFT code, with steps from PET-MAD (96 atoms): 695 s on 8 vCPUs (AMD EPYC 9755).", "LDA single points in our DFT code, with a search for lower electronic states (96 atoms): 135 s on 8 vCPUs (AMD EPYC 9755).", "HSE06 single points in our DFT code, with a search for lower electronic states (96 atoms): 138 s on one H100."]}